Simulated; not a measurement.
{"formula": "Ba4Cr2TaS9", "space_group": "P321", "property": "refractive index and optical absorption", "method": {"name": "r²SCAN by independent particles, moved to HSE06's gap, without excitons, local fields, phonons or spin–orbit coupling", "program": "dft", "known_error": "We have no test on magnets, and in our tests on 54 other crystals with direct gaps over 1.2 eV, it missed the refractive index measured below the gap by 3% on average."}, "notes": ["In a magnet one shift for all transitions is crude, and those within an ion's own shell, which colour many such crystals, are missing.", "Spin–orbit coupling, which is left out, may change the gap and this spectrum.", "HSE06 can open a false gap in a magnetic chalcogenide, pnictide or intermetallic compound of V, Cr, Fe, Co or Ni that is really a metal, or make a real gap far too wide: in one of our tests three times the measured one.", "The onsets share the error of HSE06's gap. In our tests on 44 magnetic insulators of 3d metals, HSE06 missed the measured gap, mostly an edge of absorption, by 0.7 eV on average, and was usually too wide.", "Coordinates of k are in the reciprocal axes of the conventional cell.", "The remaining notes are on the crystal's structure and ground state.", "r²SCAN can choose the wrong magnetic order, or give one to a crystal that really has none."], "caution": "Some of these results are doubtful; see the notes after them.", "structure": {"cell": {"a": 11.974, "c": 9.35}, "sites": [["Ba", "3e", 0.3789, 0, 0], ["Ba", "3f", 0.3156, 0, 0.5], ["Ba", "6g", 0.0452, 0.7077, 0.2426], ["Cr", "2c", 0, 0, 0.3329], ["Cr", "2d", "1/3", "2/3", 0.1027], ["Cr", "2d", "1/3", "2/3", 0.4379], ["Ta", "1a", 0, 0, 0], ["Ta", "2d", "1/3", "2/3", 0.7525], ["S", "3f", 0.8442, 0, 0.5], ["S", "6g", 0.0148, 0.1646, 0.8248], ["S", "6g", 0.164, 0.5196, 0.2681], ["S", "6g", 0.1883, 0.6877, 0.9405], ["S", "6g", 0.1884, 0.6897, 0.5892]], "relaxed_in": "r²SCAN", "starting_structure": "a guess, made by putting other elements into another crystal's structure, and relaxing or resizing it with learned potentials"}, "values": {"refractive_index_at_long_wavelengths": 2.58, "electronic_permittivity": 6.68, "refractive_index_at_589_nm": 2.61, "refractive_index_at_589_nm_by_polarisation": {"across c": 2.61, "along c": 2.68}, "birefringence_at_long_wavelengths": 0.4, "birefringence_at_589_nm": 0.069, "abbe_number": null, "onset_of_direct_absorption_at_1_per_μm_eV": 1.7, "onset_above_band_gap_eV": 0.52, "onset_of_direct_absorption_at_10_per_μm_eV": 1.79, "direct_absorption_at_589_nm_per_μm": 7.5, "efficiency_of_an_ideal_solar_cell_0.5_μm_thick_by_direct_absorption_percent": 19.0}, "ground_state": {"method": "r²SCAN", "program": "dft", "energy_above_hull_meV_per_atom": 0, "magnetic_order": "ferrimagnetic", "kind_of_order_is_decided_in_this_method": false}, "notes_on_the_results": {"notes": ["Every transition is moved up by 0.64 eV, which makes the least direct gap 1.42 eV, as in HSE06. The band gap in HSE06 is 1.18 eV, and without phonons nothing is absorbed between the two.", "The transition across r²SCAN's least direct gap, at a point near k = (0, 0, 0.44), is forbidden or nearly so: its Kane energy 2|p|²/m is under 0.01 eV. The first transition at that point whose mean Kane energy is 1 eV or more lies 0.43 eV higher.", "Some polarisation reaches 1 per μm at 1.69 eV, and at 1.78 eV all of them do, a spread of 0.09 eV. By axis, it is first reached at 1.78 eV across c and 1.69 eV along c.", "Up to 8 eV, the mean ε₂, smoothed by 0.1 eV, has peaks of 2.8 at 1.9 eV and 6.6 at 5.2 eV.", "Light of 589 nm lies above the direct gap, so the index there is the real part of a complex one, which we haven't tested and which can change fast with the wavelength. The mean index rises by 0.1423 from 656 to 486 nm, for an Abbe number of 11.3, which doesn't count, since the crystal absorbs at or near those wavelengths.", "Sunlight (AM1.5G) offers 41.0 mA/cm² above the band gap of 1.18 eV, of which a film 500 nm thick on a mirror, with no reflection at its front, absorbs 23.7 by direct transitions. With only the radiative loss of a perfect absorber with that gap, a film's efficiency would be 19.0%.", "The remaining notes are on the crystal's structure and ground state.", "The magnetic order is undecided, since the lowest states are too close to rank with confidence.", "Without a U, the gap in r²SCAN of a compound with moments on an open d shell can be several times too narrow."]}, "run_times": {"this_property": ["HSE06 single point with band energies (48 atoms, 9 k-points, bands at 3 k-points, spin-polarised): 3.5 min on 32 vCPUs (AMD EPYC).", "r²SCAN single point with independent-particle optics (48 atoms, 48 k-points, 527 bands, k·p interpolation between the k-points, spin-polarised): 5.8 min on 16 vCPUs (AMD EPYC).", "r²SCAN single point with independent-particle optics (48 atoms, 48 k-points, 1 k-point for the optics, 175 empty bands, spin-polarised): 7.0 min on 16 vCPUs (AMD EPYC).", "Together these used 5.3 vCPU-hours."]}}